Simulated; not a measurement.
{"property": "how strain changes a point defect's energies", "host": "L1₂ Al3Sc", "formula": "Al3Sc", "defect": "Mn on a site of Al", "symbol": "Mn_Al", "method": "Plane-wave PAW DFT, in a supercell of 108 sites with 6×6×6 k-points, Methfessel–Paxton smearing of 0.2 eV and the defect's own symmetry, at 0 K and without vibrations, dispersion or spin–orbit coupling. It started on that site and was rattled and relaxed, and no other site was searched. PBEsol relaxed the atoms to 0.005 eV/Å without strain, and to 0.01 at each strain of the series. r²SCAN and RPBE each moved the atoms again, without strain. Each method has its own lattice and elastic constants, and its cutoff's middle is 390 eV in PBEsol, 570 eV in r²SCAN and 390 eV in RPBE. Each relaxed cell was searched for lower electronic states of that symmetry. A strained one starts from the unstrained structure and magnetic order, so another form may come lower under strain. Dipoles come from the stress less the perfect supercell's, averaged over the defect's own symmetry.", "known_error": "On about 4×4×4 k-points the main method (PBEsol, or RPBE in Fe, Co and Ni) missed 63 measured volumes of solutes and vacancies in elemental metals by just over 25% of their mean size on average, with every clear sign right, which narrowly fails a mark that was set beforehand. It was worst in iron and for both vacancies that were checked, whose contractions came out about twice the measured ones. No compound was checked. The series' departures from straight lines depend on the k-mesh, and are unsure.", "definitions": "Strain and stress are positive in tension. The conventional cell's a lies along x and its b in the plane of x and y, and tensors are listed as xx, yy, zz, yz, xz and xy. The elastic dipole is minus the formation energy's slope in the strain, with the atoms' chemical potentials fixed. The relaxation volume is that energy's slope in the pressure, where 1 Å³ is 6.24 meV/GPa. It's the crystal's change of volume at a fixed number of sites. An atom's listed neighbours are only its nearest, and may leave out bonds that are over about a tenth longer. Under biaxial strain the crystal is a film on the named plane with a free face, and under uniaxial stress a bar along the named direction with free sides, both by linear elasticity. Slopes are for the printed orientation under each equivalent plane or direction. The series takes at each sign the one that lowers the energy most, as if the defect could turn.", "notes": ["At a biaxial strain of -2% in PBEsol, the defect may have changed its form, as its spin moved."], "host_crystal": {"space_group": "Pm-3m", "a_b_c_Å": {"PBEsol": [4.071, 4.071, 4.071], "r²SCAN": [4.086, 4.086, 4.086], "RPBE": [4.138, 4.138, 4.138]}, "volume_per_atom_Å3": {"PBEsol": 16.87, "r²SCAN": 17.06, "RPBE": 17.71}, "bulk_modulus_GPa": {"PBEsol": 92, "r²SCAN": 94, "RPBE": 83}, "elastic_constants_in_PBEsol_GPa": {"C11": 192, "C12": 42, "C44": 78}}, "structure_in_PBEsol": {"point_group_within_0.04_Å": "4/mmm", "in_words": "One Mn has 8 Al at 2.77 Å and 4 Sc at 2.92 Å, and lies on a site of Al, which in the perfect crystal has 12 neighbours at a mean 2.88 Å. The largest moments, in μB, are 2.59 on Mn.", "nearest_atoms_Å": ["Mn 0.00 0.00 0.00", "Al 1.96 -1.96 0.00", "Al 1.96 0.00 -1.96", "Al 1.96 0.00 1.96", "Al -1.96 -1.96 0.00", "Al -1.96 0.00 -1.96", "Al 1.96 1.96 0.00", "Al -1.96 0.00 1.96", "Al -1.96 1.96 0.00", "Sc 0.00 -2.06 -2.06", "Sc 0.00 -2.06 2.06", "Sc 0.00 2.06 -2.06", "Sc 0.00 2.06 2.06"]}, "change_in_the_cell's_moment_μB": {"PBEsol": 2.4, "r²SCAN": 3.7, "RPBE": 2.9}, "guest's_moment_μB": {"PBEsol": 2.6, "r²SCAN": 3.7, "RPBE": 3.1}, "Bader_charges_and_volumes_in_PBEsol": "Mn -0.67 e and 17.9 Å³; the perfect host's Al -0.36 e and 18.4 Å³; the perfect host's Sc +1.09 e and 12.2 Å³", "elastic_dipole_eV": {"PBEsol": [-1.0, -1.4, -1.4, 0.0, 0.0, 0.0], "r²SCAN": [0.4, 0.6, 0.6, 0.0, 0.0, 0.0], "RPBE": [-0.2, -0.4, -0.4, 0.0, 0.0, 0.0]}, "relaxation_volume_Å3": {"PBEsol": -2.3, "r²SCAN": 1.0, "RPBE": -0.7}, "slopes_of_the_formation_energy": {"meV_per_%_of_biaxial_strain": {"(0 0 1), (0 1 0)": {"PBEsol": 18, "r²SCAN": -8, "RPBE": 4}, "(1 0 0)": {"PBEsol": 24, "r²SCAN": -11, "RPBE": 8}}, "meV_per_%_of_strain_under_uniaxial_stress": {"[1 0 0]": {"PBEsol": 5, "r²SCAN": -2, "RPBE": 0}, "[0 1 0], [0 0 1]": {"PBEsol": 10, "r²SCAN": -5, "RPBE": 3}}}, "agreement_of_the_methods": "Each of the defect's volumes and slopes has 3 methods. Of the 4 that aren't close to zero, they differ on the sign of 4 (the volume of the defect, the biaxial slope for the defect on (0 0 1), the biaxial slope for the defect on (1 0 0) and the uniaxial slope for the defect on [0 1 0]), and their range is a median 144% of the largest size.", "series_in_PBEsol": {"hydrostatic_pressure": {"volume_change_%": [-1.5, 0.0, 1.5], "pressure_GPa": [1.42, 0.0, -1.33], "defect": {"change_in_formation_energy_meV": [-20, 0, 19], "mean_distance_from_Mn_to_its_8_nearest_Al_Å": [2.756, 2.77, 2.784]}}, "biaxial_strain_on_(0 0 1)_unless_another_is_named": {"strain_%": [-2.0, -1.0, 0.0, 1.0, 2.0], "stress_GPa": [-4.75, -2.26, 0.0, 2.05, 3.88], "volume_change_per_unit_strain": 1.56, "defect": {"plane": ["(1 0 0)", "(1 0 0)", null, "(0 0 1)", "(0 0 1)"], "change_in_formation_energy_meV": [-69, -29, 0, 15, 26], "mean_distance_from_Mn_to_its_8_nearest_Al_Å": [2.759, 2.764, 2.77, 2.787, 2.805]}}, "uniaxial_stress_along_[1 0 0]_unless_another_is_named": {"strain_%": [-1.0, 0.0, 1.0], "stress_GPa": [-1.79, 0.0, 1.74], "volume_change_per_unit_strain": 0.64, "defect": {"direction": ["[0 1 0]", null, "[1 0 0]"], "change_in_formation_energy_meV": [-12, 0, 3], "mean_distance_from_Mn_to_its_8_nearest_Al_Å": [2.767, 2.77, 2.782]}}}, "run_times": ["PBEsol relaxation, in the DFT code (108 atoms): 33 s on 32 vCPUs (AMD EPYC).", "PBEsol relaxation and search for lower states of the perfect supercell, in the DFT code (108 atoms): 32 s on 32 vCPUs (AMD EPYC).", "PBEsol relaxation and search for lower states, in the DFT code (108 atoms): 127 s on 32 vCPUs (AMD EPYC).", "PBEsol relaxations and searches for lower states under strain of the perfect supercell, in the DFT code, 5 runs (108 atoms): 64 to 221 s each on 32 vCPUs (AMD EPYC).", "PBEsol relaxations and searches for lower states under strain, in the DFT code, 3 runs (108 atoms): 218 to 513 s each on 32 vCPUs (AMD EPYC).", "r²SCAN relaxation and search for lower states of the perfect supercell, in the DFT code (108 atoms): 53 s on 32 vCPUs (AMD EPYC).", "r²SCAN relaxation and search for lower states, in the DFT code (108 atoms): 208 s on 32 vCPUs (AMD EPYC).", "RPBE relaxation and search for lower states of the perfect supercell, in the DFT code (108 atoms): 46 s on 32 vCPUs (AMD EPYC).", "RPBE relaxation and search for lower states, in the DFT code (108 atoms): 115 s on 32 vCPUs (AMD EPYC)."]}